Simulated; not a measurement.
{"formula": "BaGaSbS4", "space_group": "P2_1/m", "property": "spin–orbit splittings at the band edges", "method": {"name": "r²SCAN with spin–orbit coupling", "program": "dft", "known_error": "In our tests on 11 semiconductors with no atom heavier than tellurium, r²SCAN's split-off energies were typically 5% under the measured ones (in Carrier and Wei, arXiv:cond-mat/0403409), while its gaps are usually too narrow, and its spin splittings have had only one test against measurement (Sakano et al., arXiv:1205.3005)."}, "notes": ["The bands, and so the gap, were made self-consistent with spin–orbit coupling, with no atom moved.", "The crystal has an inversion, which with time reversal keeps every level twofold, so no band's spins are split.", "Coordinates of k are in the reciprocal axes of the conventional cell.", "The remaining notes are on the crystal's structure and ground state.", "The gap in r²SCAN+rVV10 is typically 20 to 30% too narrow, by our tests."], "values": {"r²SCAN_gap_without_the_coupling_eV": 2.48, "r²SCAN_gap_with_the_coupling_eV": 2.44, "valence_top_at": "Γ", "conduction_bottom_at": "near k = (0.23, 0.3, 0.27)", "valence_spin_splitting_meV": 0, "valence_spin_splitting_coefficient_α_eV_Å": 0, "conduction_spin_splitting_meV": 0, "conduction_spin_splitting_coefficient_α_eV_Å": 0}, "structure": {"cell": {"a": 7.023, "b": 6.743, "c": 8.337, "beta": 107.85}, "sites": [["Ba", "2e", 0.2403, 0.25, 0.4664], ["Ga", "2e", 0.7606, 0.25, 0.816], ["Sb", "2e", 0.275, 0.25, 0.0073], ["S", "2e", 0.884, 0.25, 0.603], ["S", "2e", 0.9622, 0.25, 0.0889], ["S", "4f", 0.46, 0.0084, 0.222]], "relaxed_in": "r²SCAN+rVV10", "starting_structure": "a calculated one from the Alexandria database"}, "ground_state": {"method": "r²SCAN+rVV10", "program": "dft", "energy_above_hull_meV_per_atom": 82, "magnetic_order": "none"}, "notes_on_the_results": {"notes": ["Without the coupling, neither edge is a threefold level that lies clear of the other bands, so no split-off energy is given."]}, "run_times": {"this_property": ["r²SCAN single point, 2 runs (14 atoms): 11 s (24 k-points) and 22 s (96 k-points) on 4 vCPUs (AMD EPYC).", "r²SCAN single point with band energies (14 atoms, 24 k-points, bands at 85 k-points): 12 s on 16 vCPUs (AMD EPYC).", "r²SCAN single point with band energies (14 atoms, 24 k-points, bands at 35 k-points): 18 s on 4 vCPUs (AMD EPYC).", "r²SCAN+SOC single point with band energies (14 atoms, 24 k-points, with a search for the band edges over many further k-points): 16 s on 16 vCPUs (AMD EPYC).", "Together these used 11 vCPU-minutes."]}}